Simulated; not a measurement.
{"formula": "Zn2MoO4(TeO3)", "space_group": "P2_1", "property": "the gap in a hybrid that is tuned to an exact condition in this crystal", "method": {"name": "an optimally tuned hybrid, starting from the crystal as relaxed in r²SCAN", "program": "Our DFT code; Quantum ESPRESSO 7.5 and the patched development version 8.0dev_s227 for the tuning; Wannier90 4.0.3", "run_in": "an optimally tuned hybrid with spin–orbit coupling", "in_general": "It is a PBE-based variant of Wing et al.'s hybrid (arXiv:2012.03278). Exact exchange has a share 1/ε∞ at long range. At short range it is tuned until removing an electron from a valence Wannier function costs its level's depth. Elements beyond Ni bring spin–orbit coupling. On 16 simple solids' measured cells, ours missed measured gaps by 0.13 eV on average, 0.4 at worst, allowing for omitted zero-point motion. Quantum ESPRESSO gives the energies, Wannier90 the function, pydefect the images' term and our DFT code the bands. Our own scripts find the share and the function's level and spread, and take spin–orbit coupling and off-mesh edges from a simpler hybrid.", "caveats": ["With r²SCAN's permittivity in place of a hybrid's, this version's gaps lay 0.1 eV under the published method's on average in 16 solids, and 0.3 eV under at most."]}, "notes": ["The crystal as relaxed in r²SCAN was calculated, with no atom moved, in a hybrid based on PBE whose share of exact exchange changes smoothly with the distance between electrons, from one value to another, and is half-way at 1.3 Å. That distance, set by a range parameter of 0.2 per bohr, is held fixed. Quantum ESPRESSO and Wannier90 tuned the share, and our DFT code gave the bands."], "structure": {"cell": {"a": 5.163, "b": 8.43, "c": 7.267, "beta": 99.53}, "sites": [["Zn", "2a", 0.0233, 0, 0.2616], ["Zn", "2a", 0.4476, 0.176, 0.9859], ["Mo", "2a", 0.4227, 0.67, 0.4832], ["Te", "2a", 0.0141, 0.8886, 0.8574], ["O", "2a", 0.1882, 0.346, 0.954], ["O", "2a", 0.2057, 0.6972, 0.8689], ["O", "2a", 0.2212, 0.5204, 0.5522], ["O", "2a", 0.2454, 0.8484, 0.4473], ["O", "2a", 0.2522, 0.9891, 0.0487], ["O", "2a", 0.2872, 0.1935, 0.3453], ["O", "2a", 0.4966, 0.1096, 0.7337]], "relaxed_in": "r²SCAN", "starting_structure": "a measured one from the Crystallography Open Database"}, "values": {"band_gap_by_the_optimally_tuned_hybrid_in_eV": 5.61, "excess_of_the_least_direct_gap_over_the_band_gap_by_the_optimally_tuned_hybrid_in_eV": 0, "tuned_share_of_exact_exchange_at_short_range_in_%": 25.3, "spread_of_the_Wannier_function_that_it's_tuned_on_in_Å²": 0.92}, "notes_on_the_results": {"notes": ["At long range the share is 26.2%, the inverse of the electronic permittivity, which by perturbation theory in r²SCAN is 3.82, the mean of the principal values 3.72, 3.74 and 4.01.", "The share at short range was tuned on a Wannier function of the topmost isolated valence bands (31 per formula unit). Of the functions nearest to O, which make up 94% of the levels near the valence top, it had the highest mean level in a first trial. Its centre is at O, and its spread is 0.92 Å².", "In exact theory, taking an electron out of the highest filled level costs just that level's depth. A solid's bands are too spread out to show whether a hybrid obeys this, so it is asked of the function. In a cell of 44 atoms, with 0.63 eV added for the hole's periodic images, taking the electron out cost 0.01 eV more than the depth at a share of 25%, and 0.21 eV less than the depth at a share of 30%. A straight line through those gives the tuned share, 25.3%. An error of a tenth in the images' term would move that by 1.4 points.", "Band gap in the tuned hybrid, with spin–orbit coupling: 5.61 eV, direct, at Γ. Without the coupling the band gap is 5.62 eV. The change that the coupling makes was found on a coarser k-mesh."]}, "run_times": {"this_calculation": ["Our DFT code, r²SCAN DFPT permittivity and Born charges with their ground state (22 atoms, 36 k-points, further k-points of its own for the field's response): 42 s on 16 vCPUs (Intel Xeon).", "pydefect, image-charge correction: 1 s on 4 vCPUs (AMD EPYC).", "Our DFT code, PBE-based global hybrid single point with band energies, 2 runs (22 atoms, bands at 7 k-points): 94 s (12 k-points) and 1.7 min (20 k-points) on 16 vCPUs (AMD EPYC).", "Our DFT code, range-separated hybrid single point, 2 runs (22 atoms): 73 s (12 k-points) and 2.4 min (20 k-points) on 16 vCPUs.", "Our DFT code, r²SCAN+SOC single point with band energies (22 atoms, 20 k-points, with a search for the band edges over many further k-points): 56 s on 16 vCPUs (AMD EPYC).", "Our DFT code, PBE-based global hybrid+SOC single point with band energies (22 atoms, 12 k-points, bands at 2 k-points): 3.0 min on 32 vCPUs (AMD EPYC)."]}}